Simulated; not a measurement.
{"formula": "Ca3TeO6", "space_group": "P2_1/c", "property": "orbital make-up of the electronic states", "method": {"name": "r²SCAN, with Löwdin's projections of the states", "program": "our DFT code", "known_error": "In our tests on 61 crystals, our DFT code and VASP agreed within 0.05 eV on a centre and 1 point on a share nine times in ten, but another choice of orbitals often changes a share by 10 to 60% of itself, and typically moves a centre by 0.1 eV, or by 0.3 for an early metal's d and 0.7 for a metal's p."}, "notes": ["Our DFT code projects the states on free atoms' orbitals, made orthogonal by Löwdin's method, and our own script averages over energy, so counts and shares are approximate.", "A shell's centre is the mean energy of the middle 80% of its filled states, over all its element's atoms, and its marks are the means around their 10% and 90% points. Its count includes its share of the bonds, so a formally empty shell has one too.", "What a shell has below the lowest energy that is counted, as in the 2s bands of N, O and F, is left out, so its count can be short.", "Energies are from the valence-band top, and states are counted down to −12 eV, or −17 for Te 5s. A shell may have gaps between its marks, so its centre is a mean and needn't be a level. Weight in a distant band can pull a mark far out, and the centre too.", "The shares of the highest filled and the lowest empty state are means over any states that are degenerate with them. Those within 0.3 eV can differ, since a flatter band nearby can outweigh that state.", "The rest of the states lies in shells that aren't named, such as most elements' outer s, or in no orbital, as between the atoms. At the lowest empty state it is so large that the named shells are a poor description. Most metals' empty p shells aren't projected on, so their neighbours' counts and shares take in part of that weight.", "The empty d shell of Ca is projected on for the shares, and not for the counts.", "The d shell of Ca is wide enough to take in part of the neighbours' states, so its weight in the filled states can be too high.", "These states are calculated without spin–orbit coupling, which would split Te 5p.", "The remaining notes are on the crystal's structure and ground state.", "The gap in r²SCAN is typically 20 to 30% too narrow, by our tests."], "structure": {"cell": {"a": 5.565, "b": 5.812, "c": 9.742, "beta": 124.55}, "sites": [["Ca", "2a", 0, 0, 0], ["Ca", "4e", 0.2287, 0.055, 0.745], ["Te", "2d", 0.5, 0, 0.5], ["O", "4e", 0.1689, 0.1784, 0.4505], ["O", "4e", 0.2599, 0.7258, 0.43], ["O", "4e", 0.3885, 0.0542, 0.2753]], "relaxed_in": "r²SCAN", "starting_structure": "a calculated one from the Materials Project"}, "values": {"filled_shells": {"Te 5s": {"electrons_per_atom": 0.6, "centre_eV": -8.57, "lower_mark_eV": -8.7, "upper_mark_eV": -8.5}, "Te 5p": {"electrons_per_atom": 1.2, "centre_eV": -4.68, "lower_mark_eV": -4.9, "upper_mark_eV": -4.4}, "O 2p": {"electrons_per_atom": 5.2, "centre_eV": -1.74, "lower_mark_eV": -4.5, "upper_mark_eV": -0.4}}, "shares_within_0.3_eV_of_the_valence_band_top_percent": {"O 2p": 96, "Ca 3d": 3, "the rest": 1}, "shares_within_0.3_eV_of_the_conduction_band_bottom_percent": {"O 2p": 33, "Te 5s": 27, "Ca 3d": 15, "the rest": 26}, "shares_of_the_highest_filled_state_percent": {"O 2p": 97, "Ca 3d": 2, "the rest": 1}, "shares_of_the_lowest_empty_state_percent": {"O 2p": 28, "Te 5s": 20, "Ca 3d": 1, "the rest": 52}}, "ground_state": {"method": "r²SCAN", "program": "our DFT code", "energy_above_hull_meV_per_atom": 0, "magnetic_order": "none"}, "run_times": {"this_property": ["Our DFT code, r²SCAN single point with density of states, 2 runs (20 atoms, 75 k-points, 700-point k-mesh for the density of states): 27 to 41 s each on 16 vCPUs (AMD EPYC).", "Of these, the runs added for the analysis of the shells used 11 vCPU-minutes.", "Of these, the runs added for the analysis of the band edges used 7.2 vCPU-minutes."]}}